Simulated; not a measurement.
{"material": "amorphous Be₀.₉Ti₀.₁O₁.₁ on monolayer WSe₂", "family": "amorphous insulators on monolayer channels", "design": {"channel": "WSe2", "host": "Be", "guest": "Ti", "share": 0.1, "nitrogen": 0}, "what": "one cell of amorphous Be₀.₉Ti₀.₁O₁.₁", "formula": "Be61Ti7O75", "method": "Quenched from the melt with the learned potential PET-MAD, which also gave the vibrations, and relaxed with its cell in r²SCAN (our DFT code). The gap with vibrations is from one snapshot, so its difference from the gap at rest is noisy. A gap is at Γ. It passes over one filled level for every 20 anions, and up to as many empty ones that are spread over fewer than ten atoms. The optical permittivity is from r²SCAN in VASP.", "check_against_measurements": {"summary": "This method failed its check, against 20 barriers for holes by photoemission on MoS₂ and WS₂ of one or more layers. A change of insulator was 1.31 eV off (root mean square), where 0.5 was allowed and predicting no change gives 1.28. The values were 1.0 eV off, and the worst, one each of TiO₂ and ZnO, 2.5 eV. Three changes of channel on silica were 0.95 eV off, against 0.57. Six conduction edges by internal photoemission were from 0.4 eV too low to 1.4 eV too high. These figures are from before hydrogen was tethered to the anions in the melt. The channel's gap, which the barrier for electrons subtracts, is unchecked, as are the density, the permittivity and the bonds.", "properties": {}}, "caveats": ["By our own rule, a cell is partly crystallised if its cations' strongest Bragg peak is over half a perfect crystal's. Glassy ones have 0.15 to 0.4 of it, and some lie between.", "The hybrid's gaps of these glasses can miss those of real films by about 2 eV either way. Silica's is 9.9 eV against a measured 8.9 (Afanas'ev and Stesmans, 2000)."], "quench_ps": 15.3, "partly_crystallised": false, "density_g_cm3": 2.415, "optical_permittivity_zz": 2.789, "gap_ev": {"r2scan": 3.954, "hse06": 5.326, "dielectric_dependent_pbe0": 7.264, "dielectric_dependent_pbe0_with_vibrations": 6.759}, "cations": {"Be": {"anions_around": 3.361, "median_bond_angstrom": 1.572}, "Ti": {"anions_around": 5.143, "median_bond_angstrom": 1.88}}, "largest_force_left_ev_angstrom": 0.028, "structure_from_learned_potential": {"lattice_angstrom": [[11.29, 0.0, 0.0], [0.0, 11.29, 0.0], [0.0, 0.0, 11.29]], "sites_fractional": [["O", 0.9678, 0.553, 0.8979], ["O", 0.7182, 0.4831, 0.3979], ["Be", 0.0147, 0.2634, 0.7031], ["Be", 0.1339, 0.7928, 0.8052], ["O", 0.5149, 0.7889, 0.5279], ["O", 0.4036, 0.0043, 0.4227], ["Ti", 0.3769, 0.879, 0.5202], ["Be", 0.1829, 0.297, 0.5279], ["O", 0.6058, 0.8463, 0.8002], ["Be", 0.9697, 0.175, 0.9339], ["O", 0.7827, 0.1032, 0.1959], ["Ti", 0.7355, 0.7182, 0.3], ["O", 0.7991, 0.691, 0.457], ["Be", 0.4179, 0.8119, 0.1532], ["O", 0.4213, 0.1981, 0.3435], ["Be", 0.4721, 0.7092, 0.9548], ["Be", 0.4827, 0.0781, 0.3317], ["Be", 0.6497, 0.3524, 0.8046], ["Be", 0.4678, 0.8836, 0.7885], ["O", 0.0006, 0.7736, 0.7451], ["O", 0.7439, 0.291, 0.7247], ["Be", 0.5148, 0.4362, 0.5771], ["Be", 0.2276, 0.4673, 0.6666], ["O", 0.6443, 0.1426, 0.5705], ["O", 0.6711, 0.2451, 0.3569], ["O", 0.0795, 0.6942, 0.1554], ["Be", 0.2751, 0.1804, 0.8854], ["O", 0.585, 0.0545, 0.2513], ["Be", 0.681, 0.1923, 0.2237], ["O", 0.8252, 0.3023, 0.5098], ["Be", 0.9464, 0.2646, 0.4685], ["O", 0.0676, 0.0506, 0.4244], ["O", 0.0456, 0.2413, 0.5651], ["Be", 0.7392, 0.3524, 0.4105], ["O", 0.2492, 0.1645, 0.5243], ["Be", 0.2468, 0.9141, 0.1833], ["O", 0.9747, 0.2634, 0.3365], ["Be", 0.0921, 0.0329, 0.2908], ["O", 0.9658, 0.3122, 0.9758], ["Be", 0.0705, 0.9373, 0.5177], ["Be", 0.5471, 0.0242, 0.1216], ["Be", 0.2565, 0.4177, 0.887], ["Be", 0.116, 0.5629, 0.9093], ["Be", 0.9265, 0.9986, 0.3804], ["Be", 0.7233, 0.0078, 0.2842], ["O", 0.634, 0.2854, 0.1312], ["O", 0.4007, 0.9393, 0.6709], ["O", 0.1891, 0.3695, 0.4077], ["Be", 0.9174, 0.7566, 0.4852], ["O", 0.15, 0.9288, 0.8424], ["O", 0.4438, 0.936, 0.0967], ["Be", 0.187, 0.9726, 0.9642], ["Be", 0.2922, 0.7049, 0.3298], ["Be", 0.8214, 0.3717, 0.6376], ["Be", 0.4472, 0.6559, 0.5419], ["O", 0.9349, 0.8934, 0.486], ["O", 0.4497, 0.0236, 0.863], ["Ti", 0.1737, 0.7093, 0.5521], ["Be", 0.2996, 0.2149, 0.6579], ["O", 0.4066, 0.8111, 0.8934], ["O", 0.2123, 0.5422, 0.5547], ["Be", 0.9498, 0.7312, 0.1396], ["Ti", 0.0974, 0.3336, 0.2751], ["Be", 0.7247, 0.156, 0.6855], ["Ti", 0.8897, 0.4162, 0.873], ["Be", 0.632, 0.5244, 0.9592], ["Be", 0.2007, 0.1355, 0.118], ["O", 0.3303, 0.7135, 0.465], ["O", 0.9714, 0.9921, 0.2464], ["O", 0.4695, 0.704, 0.0898], ["O", 0.3179, 0.811, 0.2472], ["O", 0.8399, 0.0523, 0.6552], ["Be", 0.6331, 0.7732, 0.5924], ["O", 0.8526, 0.9052, 0.8643], ["Ti", 0.9319, 0.7307, 0.8723], ["O", 0.1956, 0.8817, 0.0621], ["Be", 0.9016, 0.0662, 0.154], ["Be", 0.1158, 0.7704, 0.0443], ["O", 0.4158, 0.6297, 0.6824], ["O", 0.5116, 0.5448, 0.495], ["O", 0.6357, 0.6567, 0.6756], ["Be", 0.6032, 0.2283, 0.0167], ["O", 0.9999, 0.1601, 0.7971], ["Be", 0.7599, 0.6048, 0.7021], ["O", 0.8031, 0.511, 0.6187], ["O", 0.8414, 0.6764, 0.1924], ["O", 0.5084, 0.321, 0.5117], ["Ti", 0.7363, 0.9387, 0.7582], ["O", 0.2382, 0.5238, 0.7942], ["O", 0.2354, 0.3367, 0.6495], ["O", 0.5588, 0.6217, 0.8828], ["O", 0.7947, 0.0458, 0.4197], ["O", 0.1235, 0.7032, 0.92], ["O", 0.596, 0.0932, 0.0184], ["O", 0.2093, 0.0442, 0.2228], ["O", 0.947, 0.0684, 0.0186], ["O", 0.531, 0.4257, 0.7265], ["Be", 0.7212, 0.1606, 0.459], ["O", 0.3329, 0.3061, 0.8742], ["Be", 0.1628, 0.0201, 0.7467], ["O", 0.2573, 0.1189, 0.7586], ["Be", 0.5343, 0.2153, 0.5893], ["Be", 0.3938, 0.0643, 0.7407], ["Be", 0.5123, 0.3041, 0.3716], ["O", 0.9584, 0.8173, 0.0269], ["O", 0.0308, 0.6874, 0.4974], ["O", 0.7287, 0.8711, 0.6042], ["O", 0.0582, 0.4595, 0.1862], ["Be", 0.577, 0.522, 0.3695], ["O", 0.5651, 0.2638, 0.8848], ["O", 0.9511, 0.3787, 0.7275], ["O", 0.5217, 0.4177, 0.2915], ["O", 0.0773, 0.0207, 0.638], ["O", 0.4398, 0.1957, 0.6909], ["Be", 0.6463, 0.7127, 0.8091], ["Be", 0.1136, 0.1176, 0.5354], ["O", 0.2173, 0.7389, 0.7072], ["Be", 0.5844, 0.4033, 0.1723], ["O", 0.217, 0.5891, 0.3153], ["Be", 0.4207, 0.9296, 0.963], ["O", 0.1968, 0.8732, 0.5099], ["Be", 0.3391, 0.1318, 0.4275], ["Be", 0.9632, 0.0631, 0.7062], ["Be", 0.9195, 0.9411, 0.9773], ["O", 0.7237, 0.8698, 0.2802], ["O", 0.7246, 0.4464, 0.8895], ["O", 0.5957, 0.5103, 0.0868], ["Be", 0.3009, 0.6401, 0.7462], ["Be", 0.1197, 0.5832, 0.2161], ["Be", 0.8138, 0.9633, 0.5387], ["O", 0.5874, 0.644, 0.2838], ["Be", 0.7785, 0.5577, 0.492], ["Be", 0.4563, 0.3033, 0.8], ["Be", 0.0841, 0.3715, 0.058], ["O", 0.785, 0.6769, 0.8197], ["Be", 0.5674, 0.1026, 0.8849], ["Be", 0.5259, 0.5725, 0.7393], ["O", 0.6683, 0.0781, 0.7924], ["Be", 0.5467, 0.6158, 0.1568], ["Be", 0.2178, 0.5035, 0.4237], ["O", 0.2291, 0.1033, 0.9881], ["O", 0.1636, 0.4497, 0.9788], ["O", 0.1426, 0.2582, 0.1369]]}, "structure_after_r2scan": {"lattice_angstrom": [[11.297, -0.244, 0.052], [-0.244, 11.28, 0.221], [0.052, 0.221, 11.261]], "sites_fractional": [["O", 0.9699, 0.5462, 0.8872], ["O", 0.7125, 0.4917, 0.4046], ["Be", 0.0143, 0.2601, 0.7028], ["Be", 0.1604, 0.7882, 0.8046], ["O", 0.5042, 0.7867, 0.5326], ["O", 0.3909, 0.9978, 0.433], ["Ti", 0.364, 0.8702, 0.5377], ["Be", 0.1893, 0.2978, 0.5295], ["O", 0.6137, 0.8507, 0.8105], ["Be", 0.9673, 0.1693, 0.9344], ["O", 0.7847, 0.1066, 0.1905], ["Ti", 0.732, 0.7224, 0.2952], ["O", 0.78, 0.705, 0.4606], ["Be", 0.4138, 0.7997, 0.1578], ["O", 0.4157, 0.1918, 0.343], ["Be", 0.4701, 0.7022, 0.9565], ["Be", 0.4745, 0.0703, 0.3365], ["Be", 0.6543, 0.3591, 0.8033], ["Be", 0.4749, 0.8873, 0.7937], ["O", 0.0313, 0.748, 0.7235], ["O", 0.7618, 0.3035, 0.7357], ["Be", 0.5081, 0.437, 0.5735], ["Be", 0.2166, 0.4648, 0.6677], ["O", 0.6521, 0.1632, 0.5703], ["O", 0.7037, 0.2549, 0.351], ["O", 0.0707, 0.687, 0.1433], ["Be", 0.2734, 0.1795, 0.8846], ["O", 0.5778, 0.0408, 0.2628], ["Be", 0.714, 0.2153, 0.2198], ["O", 0.8443, 0.3336, 0.5131], ["Be", 0.9537, 0.2761, 0.4747], ["O", 0.0691, 0.0543, 0.4263], ["O", 0.0507, 0.2425, 0.5677], ["Be", 0.7516, 0.3648, 0.4142], ["O", 0.2499, 0.1657, 0.5289], ["Be", 0.2475, 0.9084, 0.1849], ["O", 0.9758, 0.2622, 0.3422], ["Be", 0.0923, 0.0274, 0.2943], ["O", 0.9568, 0.3049, 0.9754], ["Be", 0.0625, 0.9401, 0.5248], ["Be", 0.5485, 0.0193, 0.1304], ["Be", 0.2558, 0.4119, 0.8868], ["Be", 0.1225, 0.5521, 0.9009], ["Be", 0.9222, 0.0048, 0.3811], ["Be", 0.7167, 0.0108, 0.2811], ["O", 0.648, 0.294, 0.1279], ["O", 0.4082, 0.9427, 0.6772], ["O", 0.192, 0.3728, 0.4083], ["Be", 0.9032, 0.7655, 0.4831], ["O", 0.1551, 0.9218, 0.8433], ["O", 0.4499, 0.9244, 0.0998], ["Be", 0.1901, 0.9678, 0.9639], ["Be", 0.2754, 0.7061, 0.3425], ["Be", 0.8397, 0.3906, 0.6375], ["Be", 0.4371, 0.6515, 0.5395], ["O", 0.926, 0.9004, 0.4929], ["O", 0.4553, 0.0225, 0.868], ["Ti", 0.1426, 0.7094, 0.5714], ["Be", 0.3051, 0.2162, 0.6582], ["O", 0.411, 0.8071, 0.8959], ["O", 0.1769, 0.5416, 0.5623], ["Be", 0.9434, 0.7257, 0.1218], ["Ti", 0.1017, 0.3283, 0.2767], ["Be", 0.7354, 0.1672, 0.6842], ["Ti", 0.8855, 0.4028, 0.8637], ["Be", 0.6358, 0.5272, 0.9584], ["Be", 0.1948, 0.1299, 0.1177], ["O", 0.3119, 0.7096, 0.4775], ["O", 0.9691, 0.9924, 0.2501], ["O", 0.4537, 0.6902, 0.0915], ["O", 0.3128, 0.8055, 0.2517], ["O", 0.8398, 0.0683, 0.6463], ["Be", 0.6286, 0.7769, 0.5861], ["O", 0.8935, 0.9365, 0.8203], ["Ti", 0.9496, 0.7128, 0.8566], ["O", 0.2027, 0.8732, 0.0613], ["Be", 0.8986, 0.0559, 0.1505], ["Be", 0.1406, 0.7522, 0.0416], ["O", 0.4157, 0.6086, 0.6794], ["O", 0.5025, 0.5461, 0.4885], ["O", 0.6365, 0.6626, 0.6771], ["Be", 0.6078, 0.23, 0.0202], ["O", 0.9987, 0.1595, 0.8002], ["Be", 0.7613, 0.6161, 0.7029], ["O", 0.8092, 0.5268, 0.6237], ["O", 0.8395, 0.6762, 0.1939], ["O", 0.4987, 0.3222, 0.5077], ["Ti", 0.7411, 0.9479, 0.7552], ["O", 0.2292, 0.5212, 0.7937], ["O", 0.2475, 0.3399, 0.6467], ["O", 0.5595, 0.6217, 0.8834], ["O", 0.789, 0.0472, 0.4165], ["O", 0.136, 0.6945, 0.918], ["O", 0.5977, 0.0953, 0.0255], ["O", 0.2078, 0.0346, 0.2214], ["O", 0.9445, 0.0556, 0.016], ["O", 0.5401, 0.423, 0.7224], ["Be", 0.7194, 0.1594, 0.4503], ["O", 0.3355, 0.3063, 0.8735], ["Be", 0.1617, 0.0183, 0.7468], ["O", 0.2603, 0.1167, 0.7607], ["Be", 0.5364, 0.2212, 0.5886], ["Be", 0.3974, 0.0642, 0.7456], ["Be", 0.4836, 0.3114, 0.371], ["O", 0.9382, 0.804, 0.9994], ["O", 0.0113, 0.6923, 0.4897], ["O", 0.717, 0.8846, 0.6048], ["O", 0.0571, 0.4513, 0.1832], ["Be", 0.5737, 0.5234, 0.3681], ["O", 0.5697, 0.2642, 0.8862], ["O", 0.9667, 0.3829, 0.7233], ["O", 0.5204, 0.4172, 0.2874], ["O", 0.0716, 0.0195, 0.6444], ["O", 0.4451, 0.1969, 0.6939], ["Be", 0.6483, 0.7176, 0.8095], ["Be", 0.1103, 0.1189, 0.5406], ["O", 0.2473, 0.7473, 0.7077], ["Be", 0.591, 0.4043, 0.1719], ["O", 0.1951, 0.5933, 0.3207], ["Be", 0.4262, 0.9222, 0.9672], ["O", 0.181, 0.869, 0.5189], ["Be", 0.3335, 0.1238, 0.4335], ["Be", 0.9532, 0.0456, 0.7267], ["Be", 0.9282, 0.9362, 0.9542], ["O", 0.7283, 0.874, 0.2675], ["O", 0.726, 0.4541, 0.8871], ["O", 0.5995, 0.5146, 0.0868], ["Be", 0.3058, 0.6343, 0.7428], ["Be", 0.1063, 0.5799, 0.2168], ["Be", 0.8096, 0.9735, 0.5387], ["O", 0.5836, 0.6462, 0.279], ["Be", 0.7714, 0.5684, 0.4966], ["Be", 0.4615, 0.3027, 0.8006], ["Be", 0.0773, 0.3629, 0.0596], ["O", 0.7925, 0.6922, 0.8141], ["Be", 0.5737, 0.1048, 0.8896], ["Be", 0.5298, 0.5687, 0.7371], ["O", 0.6757, 0.084, 0.7947], ["Be", 0.5397, 0.6104, 0.1562], ["Be", 0.1952, 0.5085, 0.4314], ["O", 0.2232, 0.1008, 0.9885], ["O", 0.1614, 0.4388, 0.9772], ["O", 0.1354, 0.2487, 0.1393]]}, "run_times": ["r²SCAN and HSE06 on the channel in our DFT code, 2 runs (3 to 12 atoms): 24 to 45 s each on 16 vCPUs (AMD EPYC, Intel Xeon).", "melt, quench and vibrations of the glass with PET-MAD, 6 runs (143 atoms): 4,485 to 5,767 s each on 4 vCPUs (AMD EPYC).", "r²SCAN relaxation of the glass in our DFT code, 6 runs (143 atoms): 129 to 551 s each on 16 vCPUs (AMD EPYC, Intel Xeon).", "levels of the glass in our DFT code, once with HSE06 and twice with dielectric-dependent PBE0, 6 runs (143 atoms): 207 to 788 s each on 16 vCPUs (AMD EPYC, Intel Xeon).", "melt and quench of the film with PET-MAD, 16 runs (180 atoms): 1,360 to 6,644 s each on 4 vCPUs (AMD EPYC, Intel Xeon).", "relaxation of the sheet on the film with PET-MAD and D3, 16 runs (216 atoms): 603 to 1,295 s each on 4 vCPUs (AMD EPYC).", "r²SCAN+rVV10 relaxation of the stack in our DFT code, 16 runs (216 atoms): 62 to 134 s each on 16 vCPUs (AMD EPYC, Intel Xeon)."]}